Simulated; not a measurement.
{"formula": "YPd2Au5", "space_group": "Pbam", "property": "electric field gradients and quadrupole couplings", "method": {"name": "r²SCAN", "program": "our DFT code", "known_error": "These runs use's own PAW data, which differ from the ground state's."}, "notes": ["The gradients are for atoms at rest. Vzz is the tensor's principal value of largest size. A coupling is the size of eQVzz/h, for the isotope's tabulated quadrupole moment Q (Stone, IAEA, INDC(NDS)-0833, 2021). A site's number counts its element's sites in the structure's order.", "Spin–orbit coupling is left out, which can move the gradients at and beside Au. In our tests it moved some heavy elements' by next to nothing, and Bi's in Bi₂Se₃ by over half."], "caution": "Some of these results are doubtful; see the notes after them.", "structure": {"cell": {"a": 5.851, "b": 11.697, "c": 4.162}, "sites": [["Y", "2a", 0, 0, 0], ["Pd", "4h", 0.2458, 0.376, 0.5], ["Au", "2c", 0, 0.5, 0], ["Au", "4g", -0.0013, 0.2495, 0], ["Au", "4h", 0.2446, 0.629, 0.5]], "relaxed_in": "r²SCAN", "starting_structure": "a calculated one from the Alexandria database"}, "values": {"sites": {"Y": {"Vzz_1e21_V_per_m2": -3.41, "asymmetry": 0.83}, "Pd": {"Vzz_1e21_V_per_m2": -2.97, "asymmetry": 0.06, "isotope": "105Pd", "quadrupole_coupling_size_MHz": 47.4, "highest_NQR_line_MHz": 14.2}, "Au1": {"Vzz_1e21_V_per_m2": 23.6, "asymmetry": 0.26, "Vzz_axis": "towards a neighbouring Y", "isotope": "197Au", "quadrupole_coupling_size_MHz": 312, "highest_NQR_line_MHz": 158}, "Au2": {"Vzz_1e21_V_per_m2": 11.5, "asymmetry": 0.23, "Vzz_axis": "along its bonds to Au and Y", "isotope": "197Au", "quadrupole_coupling_size_MHz": 152, "highest_NQR_line_MHz": 76.7}, "Au3": {"Vzz_1e21_V_per_m2": -8.21, "asymmetry": 0.96, "Vzz_axis": "at 46° to its shortest bond (to Pd)", "isotope": "197Au", "quadrupole_coupling_size_MHz": 109, "highest_NQR_line_MHz": 62.1}}}, "ground_state": {"method": "r²SCAN", "program": "our DFT code", "energy_above_hull_meV_per_atom": 15, "magnetic_order": "none"}, "notes_on_the_results": {"notes": ["By Löwdin's projections in our DFT code, Au1's d orbitals hold 9.71 electrons, and dxy + dx²−y² − (dxz + dyz)/2 − dz² is +0.07, with z along the axis of Vzz; Au2's d orbitals hold 9.75 electrons, and dxy + dx²−y² − (dxz + dyz)/2 − dz² is +0.04, with z along the axis of Vzz; Au3's d orbitals hold 9.69 electrons, and dxy + dx²−y² − (dxz + dyz)/2 − dz² is −0.02, with z along the axis of Vzz. These counts move charge from anions to cations, so they compare only between sites with like neighbours, and to about 0.03 electron. A positive imbalance makes Vzz more positive, but uneven p orbitals, which aren't counted, often outweigh it.", "The gradient at Pd is what is left of large parts that cancel. In our repeats of gradients over 0.3 × 10²¹ V/m² that passed our other checks, our DFT code's and VASP's sizes differed by over a quarter at 3 of 36 sites of Pd.", "The gradient at Au1, Au2 and Au3 is less sure than the known error says. Those of linear gold(I) were 11 to 38% too small, and those of square-planar gold(III) up to 1.9 mm/s off, most of all where the measured one is near zero.", "At Y and Pd, a coarser mesh of k-points may change the gradient by up to a quarter, or by 0.04 × 10²¹ V/m² where it is small.", "Where the asymmetry is near 1, Vzz's sign and axis say little."]}, "run_times": {"this_property": ["Our DFT code, r²SCAN single point with electric field gradients (16 atoms, 640 k-points): 3.9 min on 4 vCPUs (Intel Xeon).", "Our DFT code, r²SCAN single point with electric field gradients on a coarser k-mesh as a check (16 atoms, 288 k-points): 80 s on 4 vCPUs (Intel Xeon).", "Our DFT code, r²SCAN single point (16 atoms, 288 k-points): 17 s on 16 vCPUs (AMD EPYC).", "Together these used 26 vCPU-minutes."]}}